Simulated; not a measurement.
{"formula": "Sc6CSe2", "space_group": "P2_1/c", "property": "electric field gradients and quadrupole couplings", "method": {"name": "r²SCAN", "program": "dft", "known_error": "In our tests on 74 crystals, none a known magnet or with a U, 83 quadrupole couplings lay typically 10% from the measured ones, but small ones can be far off, and in four salts with nearly degenerate d orbitals Fe's Mössbauer splittings were mostly 1.6 to 3 times too large."}, "notes": ["The gradients are for atoms at rest. Vzz is the tensor's principal value of largest size. A coupling is the size of eQVzz/h, for the isotope's tabulated quadrupole moment Q (Stone, IAEA, INDC(NDS)-0833, 2021). A site's number counts its element's sites in the structure's order.", "The gradients are those of the magnetic state, whose order, uneven filling of the orbitals or slight distortion can give a site a gradient or an asymmetry that the structure's symmetry forbids. Where it makes a site's atoms differ, the largest is given. An NQR line leaves out the hyperfine field of that order, which would split it."], "caution": "Some of these results are doubtful; see the notes after them.", "values": {"sites": {"Sc1": {"Vzz_1e21_V_per_m2": -5.4, "asymmetry": 0.7, "Vzz_axis": "towards a neighbouring C", "isotope": "45Sc", "quadrupole_coupling_size_MHz": 28.7, "highest_NQR_line_MHz": 5.84}, "Sc2": {"Vzz_1e21_V_per_m2": 4.91, "asymmetry": 0.89, "Vzz_axis": "at 82° to its shortest bond (to C)", "isotope": "45Sc", "quadrupole_coupling_size_MHz": 26.1, "highest_NQR_line_MHz": 5.12}, "Sc3": {"Vzz_1e21_V_per_m2": -3.73, "asymmetry": 0.74, "Vzz_axis": "towards a neighbouring C", "isotope": "45Sc", "quadrupole_coupling_size_MHz": 19.8, "highest_NQR_line_MHz": 4.0}, "C": {"Vzz_1e21_V_per_m2": 0.54, "asymmetry": 0.65}, "Se": {"Vzz_1e21_V_per_m2": -3.97, "asymmetry": 0.95}}}, "structure": {"cell": {"a": 5.961, "b": 6.718, "c": 10.285, "beta": 120.85}, "sites": [["Sc", "4e", 0.0943, 0.0285, 0.2432], ["Sc", "4e", 0.1937, 0.6953, 0.0535], ["Sc", "4e", 0.3689, 0.1762, 0.0463], ["C", "2a", 0, 0, 0], ["Se", "4e", 0.3337, 0.1219, 0.7635]], "relaxed_in": "r²SCAN", "starting_structure": "a calculated one from the Alexandria database"}, "ground_state": {"method": "r²SCAN", "program": "dft", "energy_above_hull_meV_per_atom": 56, "magnetic_order": "ferromagnetic", "kind_of_order_is_decided_in_this_method": false}, "notes_on_the_results": {"notes": ["At C and Se, a coarser mesh of k-points may change the gradient by up to a quarter, or by 0.04 × 10²¹ V/m² where it is small.", "Where the asymmetry is near 1, Vzz's sign and axis say little.", "The remaining notes are on the crystal's structure and ground state.", "The magnetic order is undecided, since the lowest states are too close to rank with confidence. DFT often gives a metal weak moments that the real one lacks, so this one's may not be real."]}, "run_times": {"this_property": ["r²SCAN single point with electric field gradients, 2 runs (18 atoms, spin-polarised): 85 s (240 k-points) and 2.3 min (560 k-points) on 16 vCPUs (AMD EPYC)."]}}